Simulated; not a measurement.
{"formula": "TaRuP", "space_group": "Pnma", "property": "Seebeck coefficient against doping and temperature", "of": {"carriers": "holes"}, "method": {"name": "Boltzmann equation at a constant relaxation time, on HSE06's bands with spin–orbit coupling, as our own script fitted them to its levels and r²SCAN's", "program": "The DFT code and BoltzTraP2 26.3.1", "known_error": "In our tests on five undoped semimetals at 300 K, it had the wrong sign in two, and missed the measured coefficients by 8 to 79 μV/K, while it gave another, Fe₂VAl, a false gap of about 1 eV. In later tests with the DFT code on ScAs and WSi₂, whose bands overlap by over 1 eV, it had the right signs, and missed their small coefficients by up to 7 μV/K. Our only test on a doped crystal whose bands overlap by over 0.1 eV in r²SCAN was Cu₃SbSe₄, which is really a semiconductor, and there it missed measured coefficients by up to 370 μV/K."}, "notes": ["BoltzTraP2 interpolated the bands from 738 k-points that symmetry leaves distinct, and misses further points near the edges by about 3 meV.", "Each mass is that of one parabolic band with as many holes and the same conductivity or Seebeck coefficient. Those are of the holes alone, and count the undoped crystal's own among them.", "The values without an axis are for grains of all orientations side by side.", "While one sign of carrier conducts, the coefficient depends on how the relaxation time changes with energy, and not on its length. The second set of values has scattering in proportion to the density of states, which in doped crystals missed measurements by more, nearly always falling short, and sometimes had the wrong sign. Among undoped semimetals it had the measured sign in CoSi, NbP, NbAs, TaAs and ScAs, but on r²SCAN's bands not in Fe₂VAl.", "Doping only moves the Fermi level in the static crystal's bands, which is crude at 10²¹ per cm³. Phonon drag and polarons are left out, and whether the crystal can be so doped or so heated isn't calculated."], "caution": "Some of these results are doubtful; see the notes after them.", "values": {"net_doping_per_cm3": [1e+18, 1e+19, 1e+20, 1e+21], "seebeck_coefficient_microvolt_per_K": {"300 K": [-3, -2, -2, 0], "600 K": [-4, -4, -4, -2], "900 K": [-5, -5, -5, -1]}, "seebeck_coefficient_with_scattering_by_density_of_states_microvolt_per_K": {"300 K": [-7, -7, -7, -10], "600 K": [-11, -11, -12, -14], "900 K": [-13, -13, -13, -16]}, "seebeck_coefficient_by_axis_microvolt_per_K": {"a": {"300 K": [-13, -13, -13, -11], "600 K": [-21, -21, -21, -23], "900 K": [-24, -24, -25, -28]}, "b": {"300 K": [0, 0, 0, 2], "600 K": [0, 0, 0, 4], "900 K": [-2, -2, -1, 6]}, "c": {"300 K": [13, 13, 13, 12], "600 K": [20, 20, 20, 20], "900 K": [23, 23, 24, 27]}}, "conductivity_over_relaxation_time_1e18_per_ohm_m_s": {"300 K": [84, 84, 84, 83], "600 K": [85, 85, 85, 83], "900 K": [86, 86, 86, 85]}, "conductivity_over_relaxation_time_by_axis_1e18_per_ohm_m_s": {"a": {"300 K": [99, 98, 97, 85], "600 K": [99, 99, 98, 87], "900 K": [98, 98, 97, 88]}, "b": {"300 K": [100, 100, 100, 100], "600 K": [100, 100, 100, 110], "900 K": [110, 110, 110, 110]}, "c": {"300 K": [50, 50, 51, 59], "600 K": [51, 51, 52, 58], "900 K": [52, 52, 53, 58]}}, "undoped_seebeck_coefficient_microvolt_per_K": {"300 K": -3, "600 K": -4, "900 K": -5}, "undoped_seebeck_coefficient_with_scattering_by_density_of_states_microvolt_per_K": {"300 K": -7, "600 K": -11, "900 K": -13}, "undoped_seebeck_coefficient_by_axis_microvolt_per_K": {"a": {"300 K": -13, "600 K": -21, "900 K": -24}, "b": {"300 K": 0, "600 K": 0, "900 K": -2}, "c": {"300 K": 13, "600 K": 20, "900 K": 23}}, "undoped_conductivity_over_relaxation_time_1e18_per_ohm_m_s": {"300 K": 84, "600 K": 85, "900 K": 86}, "undoped_conductivity_over_relaxation_time_by_axis_1e18_per_ohm_m_s": {"a": {"300 K": 99, "600 K": 99, "900 K": 98}, "b": {"300 K": 100, "600 K": 100, "900 K": 110}, "c": {"300 K": 50, "600 K": 51, "900 K": 52}}, "undoped_carriers_of_each_sign_per_cm3": {"300 K": 8.1e+20, "600 K": 8.8e+20, "900 K": 1e+21}, "fermi_level_below_the_valence_band_top_eV": {"300 K": [0.22, 0.22, 0.23, 0.31], "600 K": [0.22, 0.22, 0.23, 0.31], "900 K": [0.22, 0.22, 0.23, 0.3]}, "conductivity_mass_in_electron_masses": {"300 K": [0.66, 0.66, 0.67, 0.77], "600 K": [0.71, 0.72, 0.72, 0.83], "900 K": [0.8, 0.8, 0.81, 0.91]}, "seebeck_mass_in_electron_masses": {"300 K": [1.2, 1.2, 1.2, 1.1], "600 K": [1.2, 1.2, 1.2, 1.1], "900 K": [1.2, 1.2, 1.2, 1.2]}, "overlap_of_these_bands_eV": 0.47}, "structure": {"cell": {"a": 6.301, "b": 3.71, "c": 7.162}, "sites": [["Ta", "4c", 0.0244, 0.25, 0.1718], ["Ru", "4c", 0.1451, 0.25, 0.5636], ["P", "4c", 0.2677, 0.25, 0.8753]], "relaxed_in": "r²SCAN", "starting_structure": "a calculated one from the Materials Project"}, "ground_state": {"method": "r²SCAN", "program": "dft", "energy_above_hull_meV_per_atom": 0, "magnetic_order": "none"}, "notes_on_the_results": {"notes": ["The bands are r²SCAN's, corrected by a fit to HSE06's own levels at 54 k-points. Near the edges the fit misses a point that is left out of it by about 12 meV, on average.", "The bands have an overlap of 0.47 eV, against an overlap of 0.38 eV in r²SCAN with spin–orbit coupling. A narrow gap or an overlap can change much with the method, and these results with it.", "Within 0.3 eV of their top, the valence bands have maxima at a point near k = (0.13, 0.15, 0) (2 valleys) and at a point near k = (0, 0, 0.32) (2 valleys, 0.23 eV lower). Here k is in the reciprocal axes of the conventional cell. Valleys with a barrier of under 15 meV between them count as one.", "If the real crystal has a gap, even HSE06 may leave it too narrow or closed, since the structure was relaxed without one, which can move the bonds that set it.", "The undoped crystal's own electrons and holes change the coefficient by 10 μV/K or more up to 10²¹ per cm³ at 300 K, up to 10²¹ at 600 K and up to 10²¹ at 900 K, and the second set's often at heavier doping and lower temperature too. Those values, of which some even have their sign reversed, hang on the overlap, and on giving electrons and holes the same relaxation time.", "The undoped values hang on the overlap, and the coefficient above all on the assumption that electrons and holes have the same relaxation time.", "No doping that was calculated gives the coefficient the carriers' own sign, so they have no power factor."]}, "run_times": {"this_property": ["r²SCAN+SOC single point with band energies, 14 runs (12 atoms, 320 k-points): from 20 s (bands at 4 k-points) to 48 s (bands at 76 k-points) on 16 vCPUs (AMD EPYC), summing to 7.8 min.", "Gaussian-process model of a hybrid's correction to the bands, 4 runs: 2 to 4 s each on 4 vCPUs (Intel Xeon), summing to 12 s.", "HSE06+SOC single point with band energies, 4 runs (12 atoms, 45 k-points, light settings): from 97 s to 1.9 min (both of those: bands at 12 k-points) on 16 vCPUs (AMD EPYC), summing to 6.9 min.", "BoltzTraP2, band interpolation and Boltzmann transport (12 atoms, 12 bands, 738 irreducible k-points): 23 s on 4 vCPUs (Intel Xeon).", "BoltzTraP2, band interpolation and search for valleys (12 atoms, 12 bands, 738 irreducible k-points): 17 s on 4 vCPUs (Intel Xeon).", "Together these used 4.0 vCPU-hours."]}}